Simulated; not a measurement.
{"formula": "OsP2", "space_group": "Pnnm", "property": "the gap, split-off energies, and Rashba and valley splittings of an insulator", "method": {"name": "a study of the band edges with spin–orbit coupling, starting from the crystal as relaxed in r²SCAN", "program": "dft", "settings": {"functional": "r2SCAN"}, "run_in": "r²SCAN with spin–orbit coupling", "as_run": ["The DFT code calculated the crystal again in r²SCAN with spin–orbit coupling, self-consistently and with no atom moved."], "in_general": "The DFT code finds the band edges self-consistently with spin–orbit coupling, on the ground state's structure. A Rashba or other linear coefficient is half the slope at which the spins' branches part, from where time reversal joins them. In r²SCAN, split-off energies lie typically 5% under the measurements in Carrier and Wei (arXiv:cond-mat/0403409). One giant Rashba splitting matches Sakano's photoemission (arXiv:1205.3005). The gaps are too narrow. The DFT code gives the levels and spins. Our own scripts take their differences and slopes, and take the crystal field out of a split-off energy by Hopfield's model."}, "notes": ["The DFT code calculated the crystal again in r²SCAN with spin–orbit coupling, self-consistently and with no atom moved.", "The crystal has an inversion, which with time reversal keeps every level twofold, so no band's spins are split."], "values": {"band_gap_with_spin–orbit_coupling_in_r²SCAN_in_eV": 0.87, "split-off_energy_of_the_valence_edge_in_r²SCAN_in_eV": null, "spin_splitting_at_the_valence_edge_in_r²SCAN_in_meV": 0, "linear_coefficient_of_the_valence_edge's_spin_splitting_in_r²SCAN_in_eV_Å": 0, "share_of_Rashba's_pattern_in_the_valence_edge's_spins_in_r²SCAN_in_%": 0, "share_of_the_valence_edge's_spins_on_one_axis_in_r²SCAN_in_%": null, "overall_share_of_the_valence_edge's_spins_on_one_axis_in_r²SCAN_in_%": null, "split-off_energy_of_the_conduction_edge_in_r²SCAN_in_eV": null, "spin_splitting_at_the_conduction_edge_in_r²SCAN_in_meV": 0, "linear_coefficient_of_the_conduction_edge's_spin_splitting_in_r²SCAN_in_eV_Å": 0, "share_of_Rashba's_pattern_in_the_conduction_edge's_spins_in_r²SCAN_in_%": 0, "share_of_the_conduction_edge's_spins_on_one_axis_in_r²SCAN_in_%": null, "overall_share_of_the_conduction_edge's_spins_on_one_axis_in_r²SCAN_in_%": null, "valley_splitting_of_the_valence_edge_in_r²SCAN_in_meV": 0}, "structure": {"cell": {"a": 5.101, "b": 5.909, "c": 2.943}, "sites": [["Os", "2a", 0, 0, 0], ["P", "4g", 0.1633, 0.3729, 0]], "relaxed_in": "r²SCAN", "starting_structure": "a measured one from the Crystallography Open Database"}, "notes_on_the_results": {"notes": ["Band gap with the coupling: 0.87 eV, indirect, from a point near k = (0, 0.35, 0.18) to a point near k = (0, 0, 0.15), against 0.90 eV without it. Here k is in the reciprocal axes of the conventional cell.", "Without the coupling, neither edge is a threefold level that lies clear of the other bands, so no split-off energy is given."]}, "run_times": {"this_calculation": ["r²SCAN+SOC single point with band energies (6 atoms, 168 k-points, with a search for the band edges over many further k-points): 4 s on 16 vCPUs (AMD EPYC)."]}}